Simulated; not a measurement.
{"formula": "CaGe2O5", "space_group": "Pbam", "property": "point defect", "of": {"defect": "Sb on Ge's site", "site": ["Ge", "4e", 0, 0, 0.2466]}, "method": {"name": "r²SCAN supercell at one k-point, searched from several starting structures in PBEsol, corrected for its size, and set against HSE06's band edges", "program": "VASP 6.6.1, with our DFT code for the band edges and the permittivity, and pydefect 0.10.1 for the correction", "known_error": "Twenty donors' levels were 0.15 eV from measured ones on average, but the seven deeper than 0.1 eV were 0.4 off and the worst 1.4; formation energies were 0.5 eV off for Schottky and Frenkel pairs, nearly all in halides, and a like calculation of neutral oxygen vacancies was 0.8 eV off."}, "notes": ["Charges from +1 to −1 were calculated, in a supercell of 128 atoms whose images lie 11.4 Å apart. There, at one mean-value k-point, away from Γ, VASP relaxed eleven defect structures with PBEsol, and then, with r²SCAN, the best at each charge that the defect held. A relaxation stops, often at its first step in the second functional, once it is predicted to gain under 4 meV more in the first or 8 meV in the second, and that gain is counted. One that runs out of steps may have up to 50 meV left. The size correction (after Kumagai and Oba) uses a static permittivity of 9.2 to 10.8 by axis. Of two sites it is on the one that is lowest at a charge of +1, by 0.10 eV in PBEsol. Its other charges were started only there, and on another site its levels may differ.", "The remaining notes are on the crystal's structure and ground state.", "The measured crystal that matches it was made under high pressure, and may be only metastable at normal pressure.", "The gap in r²SCAN is typically 20 to 30% too narrow, by our tests."], "caution": "Some of these results are doubtful; see the notes after them.", "values": {"host_band_gap_eV": 4.88, "stable_charges": [1, 0], "further_charges_may_be_stable": true, "transition_levels": [{"charges": "+1/0", "above_valence_band_eV": null, "below_conduction_band_eV": null}], "formation_energy_with_fermi_level_at_valence_band_top_eV": {"+1": -2.52, "0": null, "-1": 6.7}, "formation_energy_with_fermi_level_in_mid_gap_eV": -0.08, "growth_for_these_energies": {"favours_the_defect": "most", "chemical_potentials_from_elements_at_0_K_eV": {"Sb": 0.0, "Ge": -0.89}, "in_equilibrium_with": ["solid Sb₂O₃ from the Materials Project", "solid Ca₂Sb₂O₇ from the Materials Project"]}, "unpaired_electrons": {"+1": 0, "0": 1}}, "structure": {"cell": {"a": 7.314, "b": 8.294, "c": 5.722}, "sites": [["Ca", "4g", 0.1352, 0.3337, 0], ["Ge", "4e", 0, 0, 0.2466], ["Ge", "4h", 0.1086, 0.6458, 0.5], ["O", "4f", 0, 0.5, 0.2918], ["O", "4g", 0.1573, 0.0552, 0], ["O", "4h", 0.1567, 0.0719, 0.5], ["O", "8i", 0.1057, 0.7926, 0.2602]], "relaxed_in": "r²SCAN", "starting_structure": "a measured one from the Crystallography Open Database"}, "ground_state": {"method": "r²SCAN", "program": "our DFT code", "energy_above_hull_meV_per_atom": 0, "magnetic_order": "none"}, "notes_on_the_results": {"notes": ["Aligned by the mean electrostatic potential, HSE06's valence-band top lies 0.79 eV below r²SCAN's, and its conduction-band bottom 0.33 eV above r²SCAN's, whose gap is 3.76 eV with the supercell's settings. Unless it is said below, a deep level stays put while those edges move, so its depth changes by that edge's shift.", "It isn't known whether the defect can turn negative.", "At a charge of +1, it has 6 O at 1.96 to 2.00 Å, where Ge had 6 O at 1.88 to 1.94 Å. At a charge of 0 the defect has the localised electron. 32% of its orbital is on one Sb, with 53% in all on six O nearby. The Sb's 6 bonds to O, of 1.96 to 2.00 Å, lengthen by between 0.08 and 0.14 Å.", "At a charge of −1 it or the atoms near it can rearrange, but the best such structure that was found misses being stable by 0.08 eV where it comes nearest: it has 5 O at 2.04 to 2.25 Å, where Ge had 6 O at 1.88 to 1.94 Å (of which 1 O is now 2.57 Å away), and one O atom has moved 0.9 Å away from the defect's site.", "The following capture's numbers are only for information, and aren't settled, since the energy of one of its two charges isn't. At a charge of 0 the defect can capture a hole from the valence-band top, which frees 4.26 eV. The atoms then move, by 1.7 amu^½ Å in mass-weighted distance, and give 1.34 eV to phonons, so the emission peaks at 2.92 eV. Of that relaxation, 0.31 eV is the correction for the cell's size, mostly for the ions' polarisation beyond it. The motion and its forces are only those within the cell. By the forces that set off that motion, the phonons' mean energy is 77 meV, and so the Huang–Rhys factor is 17. That makes the band 0.75 eV wide at half its height in the cold, and 0.79 eV at 300 K. The two states' parabolas cross 1.6 eV up, which is the classical barrier to capture without light. Any error in HSE06's gap passes into these energies.", "At a charge of 0 the electron is loosely trapped. In our tests such ones came out up to 1.1 eV deeper than in HSE06, so that charge's energy and levels aren't settled.", "These numbers aren't settled, and are only for information. With the Fermi level at the valence-band top, the formation energy came out at 1.75 eV at a charge of 0. A localised carrier's energy is from an orbital of the distorted cell without it, and moves with its band edge from r²SCAN to HSE06. Counted from the valence-band top, the runs put the level (+1/0) at 4.26 eV.", "O₂ is taken as no richer than at 1000 K and 1 bar, and all else is at 0 K. With the Fermi level less than 2.52 eV above the valence-band top its energy is below zero, so it would form until it had pushed the Fermi level back.", "Only the nearest neighbours are listed, so longer bonds may be left out. HSE06 often makes so wide a gap too narrow, by a few tenths of an eV or, in the widest, by over 2 eV, so levels may lie further from one edge or both than is given, and one just inside the true gap may be missed. The edges' error also passes into the formation energies of charged states, and of those with a shallow or localised carrier."]}, "run_times": {"this_property": ["Our DFT code, r²SCAN single point (32 atoms, 24 k-points): 15 s on 4 vCPUs (AMD EPYC).", "Our DFT code, HSE06 single point with band energies (32 atoms, 16 k-points, bands at 1 k-point): 75 s on 16 vCPUs (AMD EPYC).", "Our DFT code, r²SCAN single point with band energies (32 atoms, 60 k-points, bands at 4 k-points): 20 s on 4 vCPUs (AMD EPYC).", "Our DFT code, r²SCAN DFPT Γ-point phonons, permittivity and Born charges with their ground state (32 atoms, 24 k-points, further k-points of its own for the field's response): 90 s on 16 vCPUs (AMD EPYC).", "pydefect, finite-size charge corrections, 16 runs: 2 to 3 s each on 4 vCPUs, summing to 40 s.", "Its runs, timed or not, include those on the perfect crystal, and any on an element, but not those behind its hull of competing phases."]}}